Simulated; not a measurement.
{"material": "amorphous Y₁O₁.₂₉N₀.₁₄ on monolayer WS₂", "family": "amorphous insulators on monolayer channels", "design": {"channel": "WS2", "host": "Y", "guest": "Y", "share": 0.4, "nitrogen": 0.1}, "what": "one periodic stack of partly crystallised Y₁O₁.₂₉N₀.₁₄ and monolayer WS₂, with two interfaces", "formula": "W12Y45H8N7O61S24", "method": "A stack is periodic, with one perfect trigonal prismatic sheet of 12 formula units between the two faces of a film of the insulator. The film was melted and quenched alone by the learned potential PET-MAD, with every mass set to 25 u, and four hydrogens on each face, which extra anions balance (two H₂O in an oxide). Restraints kept it within 21 Å, the anions apart, and each hydrogen on an anion near its face. That potential, with D3's dispersion, laid the sheet on the film and set the stack's height. Then r²SCAN+rVV10 relaxed its atoms for up to about eight steps at Γ, and r²SCAN at one other k-point lined up the sheet and the film's middle by the potentials at their atoms. The insulator's edges are medians over 6 cells of the glass alone, which PET-MAD quenched and r²SCAN relaxed. They are from PBE0 with 1/ε∞ of exact exchange, in one snapshot of PET-MAD's zero-point and 300 K vibrations. The sheet is cut from the 2H crystal, as r²SCAN+rVV10 relaxes that. Its edges are the free sheet's in HSE06, each moved as spin–orbit coupling moves r²SCAN's. The code is our DFT code, but for the crystal, the spin–orbit shifts and the glass's ε∞, which are VASP's.", "check_against_measurements": {"summary": "This method failed its check, against 20 barriers for holes by photoemission on MoS₂ and WS₂ of one or more layers. A change of insulator was 1.31 eV off (root mean square), where 0.5 was allowed and predicting no change gives 1.28. The values were 1.0 eV off, and the worst, one each of TiO₂ and ZnO, 2.5 eV. Three changes of channel on silica were 0.95 eV off, against 0.57. Six conduction edges by internal photoemission were from 0.4 eV too low to 1.4 eV too high. These figures are from before hydrogen was tethered to the anions in the melt. The channel's gap, which the barrier for electrons subtracts, is unchecked, as are the density, the permittivity and the bonds.", "properties": {}}, "caveats": ["The barriers rest on the dipoles of the film's faces, which the potential and the assumed amount of hydrogen set, and the standard errors leave that out. The potential feels no long-range field, and nothing keeps a film unpolarised. So a stack's barriers are for the film's middle, between faces whose own can differ by 2 eV. An insulator that is grown on a sheet may meet it quite differently, and its screening of the sheet's gap isn't included.", "A stack has a gap if r²SCAN gives it over 0.3 eV at its one k-point. The others are averaged in, and the mean is unsound if they are the majority.", "By our own rule, a cell is partly crystallised if its cations' strongest Bragg peak is over half a perfect crystal's. Glassy ones have 0.15 to 0.4 of it, and some lie between.", "The hybrid's gaps of these glasses can miss those of real films by about 2 eV either way. Silica's is 9.9 eV against a measured 8.9 (Afanas'ev and Stesmans, 2000).", "The quick quench leaves defects in some films, such as molecules of water, or silicon with under four anions."], "against_photoemission": "This very pair wasn't compared. In the check's Y₂O₃ on monolayer WS₂, the barrier for holes is 1.40 eV below one group's measured value. Nitrogen moves the valence edge, and this design may miss by another amount.", "this_stack": {"electron_barrier_ev": 2.287, "hole_barrier_ev": -0.072, "r2scan_gap_at_one_k_point_ev": 1.013}, "mean_of_all_stacks": {"electron_barrier_ev": null, "hole_barrier_ev": null, "percent_with_a_gap": 37.5}, "partly_crystallised": true, "strongest_bragg_peak_of_the_cations": 0.565, "closest_pair_across_without_hydrogen": {"atoms": "S–O", "angstrom": 2.81}, "hydrogens_on_no_anion": 0, "oxygens_with_two_or_more_hydrogens": 0, "quench_ps": 14.7, "structure_from_learned_potential": {"lattice_angstrom": [[10.97, 0.0, 0.0], [-5.485, 9.5, 0.0], [0.0, 0.0, 24.603]], "sites_fractional": [["W", 0.1417, 0.6774, 0.058], ["S", 0.808, 0.3438, 0.9958], ["S", 0.8069, 0.3427, 0.1222], ["W", 0.307, 0.01, 0.0584], ["S", 0.9733, 0.6762, 0.9949], ["S", 0.9762, 0.6782, 0.1217], ["W", 0.1406, 0.1771, 0.0588], ["S", 0.8069, 0.8432, 0.9952], ["S", 0.808, 0.847, 0.1219], ["W", 0.3088, 0.5091, 0.0591], ["S", 0.9747, 0.1775, 0.9954], ["S", 0.9735, 0.1773, 0.1225], ["W", 0.4748, 0.8444, 0.0583], ["S", 0.1423, 0.5103, 0.9953], ["S", 0.1424, 0.5113, 0.121], ["W", 0.4729, 0.3418, 0.0599], ["S", 0.14, 0.01, 0.9948], ["S", 0.1393, 0.0102, 0.1208], ["W", 0.6414, 0.6786, 0.0596], ["S", 0.3083, 0.3424, 0.9959], ["S", 0.3067, 0.3424, 0.1232], ["W", 0.807, 0.0115, 0.0583], ["S", 0.4751, 0.6764, 0.9953], ["S", 0.4748, 0.6787, 0.1229], ["W", 0.6397, 0.1764, 0.0588], ["S", 0.3081, 0.8442, 0.9945], ["S", 0.3078, 0.8432, 0.1215], ["W", 0.8083, 0.5104, 0.0589], ["S", 0.4738, 0.1775, 0.9954], ["S", 0.4723, 0.1745, 0.1231], ["W", 0.9735, 0.8436, 0.0585], ["S", 0.6404, 0.5113, 0.9973], ["S", 0.6407, 0.5102, 0.1227], ["W", 0.9747, 0.3435, 0.0588], ["S", 0.6408, 0.011, 0.9945], ["S", 0.6406, 0.011, 0.1217], ["O", 0.6424, 0.0653, 0.8511], ["O", 0.6131, 0.2558, 0.7752], ["Y", 0.5516, 0.0281, 0.4178], ["O", 0.8272, 0.7138, 0.2259], ["Y", 0.9676, 0.1174, 0.3565], ["Y", 0.3382, 0.7262, 0.7451], ["O", 0.5218, 0.2222, 0.4084], ["Y", 0.6371, 0.6915, 0.7281], ["O", 0.1833, 0.676, 0.3239], ["O", 0.4402, 0.8189, 0.3772], ["Y", 0.2688, 0.598, 0.6227], ["O", 0.5409, 0.7482, 0.7996], ["Y", 0.692, 0.7965, 0.2476], ["Y", 0.3517, 0.4609, 0.3649], ["O", 0.1018, 0.8802, 0.728], ["Y", 0.4011, 0.8114, 0.2943], ["O", 0.8461, 0.8413, 0.7807], ["O", 0.7225, 0.0363, 0.3609], ["Y", 0.6604, 0.8119, 0.3793], ["O", 0.691, 0.8175, 0.5548], ["Y", 0.5441, 0.3673, 0.4753], ["O", 0.1392, 0.3883, 0.6684], ["O", 0.1259, 0.1183, 0.6403], ["O", 0.4387, 0.3524, 0.3201], ["O", 0.9256, 0.5085, 0.7949], ["Y", 0.8524, 0.3314, 0.4495], ["O", 0.8204, 0.625, 0.7216], ["O", 0.9332, 0.7604, 0.5196], ["Y", 0.9854, 0.5787, 0.5323], ["Y", 0.6551, 0.4122, 0.3464], ["Y", 0.7398, 0.6508, 0.579], ["O", 0.6078, 0.868, 0.458], ["Y", 0.2714, 0.0827, 0.4081], ["N", 0.2209, 0.4814, 0.7816], ["O", 0.4132, 0.2553, 0.6778], ["Y", 0.3962, 0.9774, 0.5531], ["N", 0.6732, 0.4016, 0.8863], ["O", 0.1479, 0.6367, 0.6914], ["Y", 0.0079, 0.7132, 0.6615], ["Y", 0.7489, 0.9641, 0.8129], ["Y", 0.4845, 0.6811, 0.5063], ["O", 0.5425, 0.5211, 0.5308], ["O", 0.1403, 0.1781, 0.7594], ["Y", 0.6143, 0.8923, 0.6237], ["Y", 0.6516, 0.4069, 0.7053], ["Y", 0.79, 0.3027, 0.8382], ["O", 0.8979, 0.8347, 0.6361], ["O", 0.8679, 0.5782, 0.3105], ["O", 0.4494, 0.0379, 0.3167], ["O", 0.8688, 0.5497, 0.6053], ["O", 0.6572, 0.5776, 0.4063], ["Y", 0.4229, 0.9899, 0.8313], ["O", 0.4073, 0.7748, 0.5644], ["Y", 0.2963, 0.3719, 0.7209], ["Y", 0.6841, 0.1367, 0.2893], ["O", 0.9148, 0.2116, 0.2776], ["Y", 0.0581, 0.9575, 0.5736], ["O", 0.9598, 0.209, 0.4362], ["N", 0.191, 0.9333, 0.2386], ["N", 0.4503, 0.6806, 0.6766], ["O", 0.988, 0.4876, 0.2298], ["O", 0.8453, 0.8874, 0.3127], ["Y", 0.0078, 0.4599, 0.3183], ["Y", 0.8914, 0.7222, 0.4344], ["O", 0.3368, 0.9408, 0.4586], ["O", 0.7617, 0.441, 0.5012], ["Y", 0.981, 0.9974, 0.7101], ["O", 0.7958, 0.3183, 0.6761], ["Y", 0.0128, 0.4213, 0.734], ["O", 0.3359, 0.1164, 0.8469], ["O", 0.6004, 0.9364, 0.2459], ["O", 0.7994, 0.3221, 0.36], ["Y", 0.3696, 0.1579, 0.2765], ["O", 0.8689, 0.9106, 0.4254], ["O", 0.297, 0.7613, 0.8348], ["Y", 0.1596, 0.3445, 0.4822], ["Y", 0.816, 0.0188, 0.4977], ["O", 0.5173, 0.4698, 0.7607], ["O", 0.729, 0.9492, 0.7098], ["Y", 0.8011, 0.5117, 0.2238], ["Y", 0.3579, 0.5992, 0.8509], ["O", 0.269, 0.4253, 0.5672], ["N", 0.2008, 0.8823, 0.6048], ["O", 0.1353, 0.3666, 0.3473], ["O", 0.517, 0.6777, 0.3058], ["O", 0.8707, 0.2018, 0.7758], ["O", 0.8133, 0.0996, 0.5923], ["Y", 0.319, 0.0272, 0.6801], ["Y", 0.9581, 0.7238, 0.7887], ["Y", 0.2228, 0.7287, 0.4117], ["Y", 0.6641, 0.1183, 0.7172], ["O", 0.3095, 0.2945, 0.4356], ["Y", 0.7397, 0.2525, 0.5825], ["Y", 0.1133, 0.2561, 0.8368], ["O", 0.3076, 0.5652, 0.4448], ["O", 0.933, 0.043, 0.8696], ["O", 0.428, 0.9617, 0.7415], ["Y", 0.0409, 0.2481, 0.5994], ["O", 0.0066, 0.5753, 0.44], ["N", 0.9868, 0.3769, 0.5367], ["O", 0.0939, 0.8418, 0.3903], ["O", 0.3273, 0.3904, 0.8697], ["O", 0.0562, 0.1277, 0.5266], ["O", 0.9882, 0.3379, 0.8825], ["O", 0.5946, 0.5203, 0.6435], ["Y", 0.4145, 0.3533, 0.5969], ["O", 0.1677, 0.0827, 0.3313], ["O", 0.6866, 0.1386, 0.4932], ["Y", 0.0095, 0.8223, 0.3039], ["O", 0.4466, 0.2133, 0.5429], ["O", 0.6322, 0.3087, 0.2609], ["Y", 0.4741, 0.3288, 0.8334], ["N", 0.5437, 0.0606, 0.6285], ["H", 0.041, 0.478, 0.2004], ["H", 0.2179, 0.8753, 0.2141], ["H", 0.965, 0.2225, 0.2444], ["H", 0.1337, 0.9555, 0.2115], ["H", 0.0225, 0.3994, 0.9134], ["H", 0.6365, 0.3515, 0.9225], ["H", 0.9138, 0.0616, 0.906], ["H", 0.7329, 0.5046, 0.8968]]}, "structure_after_r2scan": {"lattice_angstrom": [[10.97, 0.0, 0.0], [-5.485, 9.5, 0.0], [0.0, 0.0, 24.603]], "sites_fractional": [["W", 0.1249, 0.6825, 0.0583], ["S", 0.793, 0.3488, 0.9958], ["S", 0.7904, 0.3476, 0.1227], ["W", 0.2902, 0.0151, 0.0584], ["S", 0.9569, 0.6822, 0.9949], ["S", 0.959, 0.6825, 0.1225], ["W", 0.1239, 0.1819, 0.0588], ["S", 0.7902, 0.8486, 0.9951], ["S", 0.7905, 0.8508, 0.1229], ["W", 0.2919, 0.5149, 0.0587], ["S", 0.9576, 0.1827, 0.9955], ["S", 0.9574, 0.1817, 0.1231], ["W", 0.458, 0.8494, 0.0585], ["S", 0.125, 0.5152, 0.9949], ["S", 0.1265, 0.5168, 0.1221], ["W", 0.4568, 0.3479, 0.0584], ["S", 0.1231, 0.015, 0.9946], ["S", 0.1238, 0.0155, 0.1221], ["W", 0.6245, 0.6826, 0.0596], ["S", 0.29, 0.3476, 0.9948], ["S", 0.2909, 0.3481, 0.1228], ["W", 0.7902, 0.016, 0.0586], ["S", 0.4583, 0.682, 0.9948], ["S", 0.4573, 0.6827, 0.123], ["W", 0.6232, 0.1815, 0.0585], ["S", 0.2913, 0.8491, 0.9943], ["S", 0.2913, 0.8488, 0.1224], ["W", 0.7907, 0.5156, 0.059], ["S", 0.4566, 0.1813, 0.9945], ["S", 0.4566, 0.1813, 0.1226], ["W", 0.9566, 0.8488, 0.0591], ["S", 0.6241, 0.5172, 0.9956], ["S", 0.6222, 0.5134, 0.1226], ["W", 0.9588, 0.3489, 0.0592], ["S", 0.624, 0.0158, 0.9943], ["S", 0.6235, 0.016, 0.1223], ["O", 0.652, 0.0568, 0.8481], ["O", 0.6137, 0.2458, 0.774], ["Y", 0.5485, 0.0342, 0.4128], ["O", 0.7748, 0.6797, 0.2119], ["Y", 0.967, 0.1026, 0.3601], ["Y", 0.3415, 0.716, 0.7436], ["O", 0.4859, 0.2086, 0.4004], ["Y", 0.6404, 0.6813, 0.7243], ["O", 0.1843, 0.7125, 0.3253], ["O", 0.4436, 0.8201, 0.3768], ["Y", 0.2748, 0.598, 0.6203], ["O", 0.5522, 0.7418, 0.7959], ["Y", 0.7115, 0.8076, 0.2536], ["Y", 0.3727, 0.4798, 0.3649], ["O", 0.1056, 0.8682, 0.7229], ["Y", 0.4138, 0.8194, 0.2929], ["O", 0.8548, 0.8319, 0.7789], ["O", 0.7281, 0.035, 0.3599], ["Y", 0.6534, 0.8128, 0.3821], ["O", 0.6983, 0.815, 0.5534], ["Y", 0.5392, 0.3727, 0.4685], ["O", 0.145, 0.3819, 0.6641], ["O", 0.1323, 0.1159, 0.6378], ["O", 0.4578, 0.377, 0.317], ["O", 0.9306, 0.4982, 0.7945], ["Y", 0.8472, 0.3192, 0.4481], ["O", 0.8252, 0.6126, 0.7166], ["O", 0.9337, 0.7564, 0.5217], ["Y", 0.9851, 0.5756, 0.5238], ["Y", 0.6669, 0.4262, 0.3468], ["Y", 0.7426, 0.6488, 0.5815], ["O", 0.6042, 0.8759, 0.4604], ["Y", 0.2497, 0.0831, 0.4385], ["N", 0.2249, 0.4696, 0.7787], ["O", 0.4162, 0.2457, 0.6732], ["Y", 0.4119, 0.9787, 0.551], ["N", 0.6694, 0.3922, 0.8844], ["O", 0.1512, 0.6293, 0.6901], ["Y", 0.0133, 0.7018, 0.6562], ["Y", 0.7581, 0.9553, 0.809], ["Y", 0.4929, 0.6797, 0.5071], ["O", 0.5537, 0.5155, 0.5312], ["O", 0.149, 0.1677, 0.7585], ["Y", 0.6208, 0.8895, 0.6231], ["Y", 0.6483, 0.3953, 0.7033], ["Y", 0.7916, 0.2934, 0.8361], ["O", 0.9043, 0.8283, 0.6358], ["O", 0.8743, 0.594, 0.3134], ["O", 0.4819, 0.0387, 0.3165], ["O", 0.8632, 0.5321, 0.5967], ["O", 0.6288, 0.582, 0.4055], ["Y", 0.4309, 0.9731, 0.8316], ["O", 0.4181, 0.7758, 0.5643], ["Y", 0.2976, 0.3574, 0.7164], ["Y", 0.7059, 0.1454, 0.2869], ["O", 0.9232, 0.1663, 0.2767], ["Y", 0.0646, 0.9531, 0.5725], ["O", 0.9586, 0.2033, 0.436], ["N", 0.2036, 0.9703, 0.2496], ["N", 0.4569, 0.6804, 0.6744], ["O", 0.9846, 0.4634, 0.2414], ["O", 0.8623, 0.8731, 0.3196], ["Y", 0.0214, 0.482, 0.3348], ["Y", 0.8653, 0.716, 0.4393], ["O", 0.3434, 0.9427, 0.4608], ["O", 0.779, 0.4781, 0.472], ["Y", 0.9876, 0.9887, 0.7072], ["O", 0.8033, 0.3142, 0.6774], ["Y", 0.0153, 0.4122, 0.7305], ["O", 0.3497, 0.0995, 0.8536], ["O", 0.6111, 0.9379, 0.2427], ["O", 0.7974, 0.3205, 0.3602], ["Y", 0.3743, 0.1575, 0.3075], ["O", 0.8595, 0.9084, 0.4297], ["O", 0.3093, 0.7451, 0.836], ["Y", 0.1617, 0.3674, 0.4741], ["Y", 0.8146, 0.0172, 0.4982], ["O", 0.5165, 0.4586, 0.7592], ["O", 0.7377, 0.944, 0.7091], ["Y", 0.8121, 0.5146, 0.229], ["Y", 0.3747, 0.5856, 0.8451], ["O", 0.2766, 0.4321, 0.5613], ["N", 0.207, 0.8746, 0.6017], ["O", 0.1493, 0.3848, 0.349], ["O", 0.5243, 0.6896, 0.3062], ["O", 0.8799, 0.1976, 0.7744], ["O", 0.8282, 0.0955, 0.5913], ["Y", 0.3272, 0.0171, 0.6775], ["Y", 0.9627, 0.7117, 0.7833], ["Y", 0.239, 0.7346, 0.4159], ["Y", 0.6676, 0.1106, 0.7174], ["O", 0.3197, 0.3182, 0.4366], ["Y", 0.7611, 0.2534, 0.5875], ["Y", 0.1125, 0.2543, 0.8321], ["O", 0.3254, 0.5827, 0.4442], ["O", 0.933, 0.0494, 0.8707], ["O", 0.4318, 0.9515, 0.7415], ["Y", 0.0574, 0.2473, 0.5925], ["O", 0.0398, 0.5343, 0.4301], ["N", 0.9803, 0.3723, 0.5354], ["O", 0.0806, 0.8212, 0.4094], ["O", 0.3257, 0.3731, 0.8679], ["O", 0.0782, 0.1235, 0.5192], ["O", 0.9912, 0.3373, 0.8838], ["O", 0.5923, 0.5135, 0.6435], ["Y", 0.4136, 0.3461, 0.5915], ["O", 0.172, 0.0727, 0.3546], ["O", 0.6765, 0.145, 0.4949], ["Y", 0.047, 0.8306, 0.3221], ["O", 0.4171, 0.2001, 0.5297], ["O", 0.6552, 0.3212, 0.2656], ["Y", 0.4696, 0.3081, 0.8304], ["N", 0.5527, 0.0605, 0.6288], ["H", 0.0429, 0.4533, 0.2148], ["H", 0.2386, 0.9263, 0.2216], ["H", 0.0038, 0.2469, 0.2616], ["H", 0.1429, 0.9973, 0.2266], ["H", 0.0414, 0.4379, 0.8892], ["H", 0.6299, 0.3466, 0.921], ["H", 0.9085, 0.0887, 0.9011], ["H", 0.7315, 0.4961, 0.8934]]}, "definitions": "The barrier for holes is the channel's valence edge less the insulator's, and that for electrons is the insulator's conduction edge less the channel's. By our own rule, the glass's valence edge passes over one filled level for every 20 anions, which in oxides usually puts it 0.2 to 0.7 eV under the highest, and with nitrogen can put it further. Its conduction edge passes over up to as many empty levels that are spread over fewer than ten atoms.", "notes_on_the_results": {"why_null": "Most of this design's stacks have no gap, so charge can cross their interfaces and pin the line-up. The mean barriers are left null, as are those of each stack with no gap."}, "run_times": ["r²SCAN and HSE06 on the channel in our DFT code, 2 runs (3 to 12 atoms): 22 to 28 s each on 16 vCPUs (AMD EPYC, Intel Xeon).", "melt, quench and vibrations of the glass with PET-MAD, 6 runs (102 atoms): 1,821 to 2,378 s each on 4 vCPUs (AMD EPYC).", "r²SCAN relaxation of the glass in our DFT code, 6 runs (102 atoms): 200 to 579 s each on 16 vCPUs (AMD EPYC, Intel Xeon).", "levels of the glass in our DFT code, once with HSE06 and twice with dielectric-dependent PBE0, 6 runs (102 atoms): 327 to 630 s each on 16 vCPUs (AMD EPYC, Intel Xeon).", "melt and quench of the film with PET-MAD, 16 runs (121 atoms): 1,274 to 2,051 s each on 4 vCPUs (AMD EPYC, Intel Xeon).", "relaxation of the sheet on the film with PET-MAD and D3, 16 runs (157 atoms): 256 to 675 s each on 4 vCPUs (AMD EPYC, Intel Xeon).", "r²SCAN+rVV10 relaxation of the stack in our DFT code, 16 runs (157 atoms): 77 to 221 s each on 16 vCPUs (AMD EPYC, Intel Xeon)."]}